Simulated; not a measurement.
{"formula": "Ca3NiSb3", "space_group": "C2/m", "property": "Mössbauer parameters", "of": {"nucleus": "121Sb"}, "method": {"name": "r²SCAN+rVV10", "program": "dft", "known_error": "In our tests its isomer shifts missed 16 measured ones by 0.5 mm/s on average, and its quadrupole couplings missed 83 measured ones of various elements, three of them Sb's, by 10% in the median."}, "notes": ["The parameters are for atoms at rest. Velocities are for the γ ray of 37.13 keV. The coupling is eQVzz, for the ground level's tabulated quadrupole moment Q of −543 mb (Stone, IAEA, INDC(NDS)-0833, 2021). A site's number counts its element's sites in the structure's order.", "The isomer shift is against InSb, from the density at the nucleus by a straight line that is fitted to the measured shifts of 16 sites. In our tests that line put InSb itself at +0.47 mm/s, and not at zero. How well it ranks similar crystals hasn't been tested.", "Spin–orbit coupling is left out, which can move the gradients at and beside Sb. In our tests it moved some heavy elements' by next to nothing, and Bi's in Bi₂Se₃ by over half."], "values": {"sites": {"Sb1": {"isomer_shift_mm_per_s": 0.15, "quadrupole_coupling_mm_per_s": -17.04, "Vzz_1e21_V_per_m2": 38.9, "asymmetry": 0.01, "Vzz_axis": "towards a neighbouring Sb"}, "Sb2": {"isomer_shift_mm_per_s": 1.09, "quadrupole_coupling_mm_per_s": -6.38, "Vzz_1e21_V_per_m2": 14.5, "asymmetry": 0.14, "Vzz_axis": "at 70° to its shortest bond (to Ni)"}, "Sb3": {"isomer_shift_mm_per_s": 0.94, "quadrupole_coupling_mm_per_s": -13.15, "Vzz_1e21_V_per_m2": 30.0, "asymmetry": 0.34, "Vzz_axis": "at 69° to its shortest bond (to Ni)"}}, "mean_isomer_shift_mm_per_s": 0.72}, "structure": {"cell": {"a": 11.494, "b": 4.409, "c": 14.865, "beta": 106.66}, "sites": [["Ca", "4i", 0.038, 0, 0.393], ["Ca", "4i", 0.0664, 0, 0.9126], ["Ca", "4i", 0.2595, 0, 0.2329], ["Ni", "4i", 0.2665, 0, 0.6013], ["Sb", "4i", 0.3398, 0, 0.9212], ["Sb", "4i", 0.3414, 0, 0.4506], ["Sb", "4i", 0.4443, 0, 0.7521]], "relaxed_in": "r²SCAN+rVV10", "starting_structure": "a calculated one from the Alexandria database"}, "ground_state": {"method": "r²SCAN+rVV10", "program": "dft", "energy_above_hull_meV_per_atom": 83, "magnetic_order": "none"}, "notes_on_the_results": {"notes": ["By Löwdin's projections, Sb1's valence shell holds 1.62 s and 3.90 p electrons, of which the p orbital along the axis of Vzz holds 1.03 electrons, and the two across it 1.44 each on average; Sb2's valence shell holds 1.61 s and 3.88 p electrons, of which the p orbital along the axis of Vzz holds 1.20 electrons, and the two across it 1.34 each on average; Sb3's valence shell holds 1.58 s and 3.94 p electrons, of which the p orbital along the axis of Vzz holds 1.10 electrons, and the two across it 1.42 each on average. These counts move charge from anions to cations, so they compare only between sites with like neighbours, and to about 0.03 electron. In our tests such counts followed large changes of a gradient, but not always those of about 10%. In a few test crystals an s electron was worth about −19 mm/s of shift, and a p electron +1."]}, "run_times": {"this_property": ["r²SCAN+rVV10 single point with electric field gradients, 2 runs (14 atoms): 19 s (288 k-points) and 55 s (540 k-points) on 16 vCPUs.", "r²SCAN+rVV10 single point (14 atoms, 288 k-points): 44 s on 16 vCPUs (Intel Xeon).", "Together these used 31 vCPU-minutes."]}}